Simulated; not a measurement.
{"material": "Ru₂B₃ on Ga₂AsP(110)", "family": "metallic compounds on III–V and II–VI semiconductors", "design": {"semiconductor": "Ga2AsP", "face": "(110)", "contact": "Ru2B3"}, "name": "Ru₂B₃ on Ga₂AsP(110)", "semiconductor": "Ga2AsP", "semiconductor_face": "(110)", "contact": "Ru2B3", "contact_structure": "relaxed from COD 1510952", "contact_space_group": "P6_3/mmc", "spin": "none, so any magnetic order is left out", "terminating_element": null, "segregated_element": null, "method": "Periodic cells of alternating semiconductor and contact, each with two interfaces and its own orientation of the contact, which takes the strain. The learned potential PET-MAD chose each cell's endings and arrangement. Our DFT code then relaxed all but the semiconductor's middle in r²SCAN (PAW, 480 eV). A barrier joins r²SCAN's Fermi level to the bulk's HSE06 band edges through the electrostatic potential in that middle, with spin–orbit coupling in the valence edge. It and the interface energy are means of the cell's two interfaces. The interface energy is against the bulk semiconductor and the strained contact, whose strain energy is the learned potential's, at the chemical potentials given, which are in the middle of any range that is left free, and against the pure element for any added atoms. That with no reservoir has each cell at the potentials that favour it least, of those that the two crystals allow with the difference between the two mixed elements held as given. A relaxation has settled once its forces are under 0.12 eV/Å and the next step promises under 0.03 eV, or once they are under 0.35 eV/Å and two steps have gained under 0.03 eV.", "check_against_measurements": {"summary": "This method failed its comparison with measurements on such contacts. Against 47 published barriers of cleanly laid contacts on III–V crystals, nearly all pure metals and two on an antimony-covered face, it was 0.30 eV off (root mean square), and 0.19 eV too low on average. The difference between two contacts on one crystal was 0.22 eV off, which is worse than the 0.17 eV of predicting none, though the difference between two semiconductors under one metal did beat that. These compounds, the ordered alloys and interface energies are unchecked. So these values are this method's, and aren't known to be a real contact's.", "properties": {}}, "notes": ["arsenic's chemical potential is against its layers as r²SCAN relaxed them, which lie much further apart than in grey arsenic", "every interface is clean and at 0 K; the search lets the outer 3 to 4 Å of each crystal mix, which for a reactive metal can take up most or all of the contact, as that may be only 11 Å thick", "the search is short and can miss the lowest arrangement, and the barriers have no image lowering or band bending", "the k-mesh is shifted to leave out the zone's centre, so states at a band's very edge aren't sampled; a negative barrier means that the Fermi level lies in the band, and its size is rough", "VASP supplied the band edges' small steps from the k-mesh to the true extrema, and the spin–orbit shift", "the two mixed elements' chemical potentials differ as the energies of formation of GaAs and GaP do, or as nearly as the contact allows", "Ga₂AsP is an ordered crystal, which stands for the alloy with equal parts"], "electron_barrier_eV": 0.83, "hole_barrier_eV": 0.98, "hse06_band_gap_eV": 1.81, "interface_energy_J_per_m2": 1.12, "interface_energy_with_no_reservoir_J_per_m2": 1.47, "values_are": "means over the cells", "cells_without_a_result": 0, "barrier_standard_error_eV": 0.1, "barrier_standard_error_is": "from the 0.14 eV by which such a contact's cells usually scatter", "chemical_potentials_against_the_elements_eV": {"Ga": -0.44, "As": -0.44, "P": -0.59, "Ru": -0.45, "B": -0.3}, "cells": [{"contact_face": "(0001)", "contact_strains_percent": [4.0, -4.4], "area_angstrom2": 87.4, "formula": "As28B132Ga56P28Ru96", "electron_barrier_eV": 0.92, "hole_barrier_eV": 0.88, "interface_energy_J_per_m2": 1.15, "k_mesh": [6, 2, 1], "largest_force_eV_per_angstrom": 0.094, "relaxation_settled": true, "thickest_mixed_layer_angstrom": 0.0, "contact_atoms": 228, "contact_atoms_over_3.6_angstrom_from_the_semiconductors": 191, "structure_from_the_learned_potential": {"lattice_angstrom": [[0.0, 5.561, 0.0], [-15.722, 0.0, 0.0], [-0.578, -1.5, 52.675]], "species": ["B", "B", "B", "B", "B", "B", "B", "B", "B", "B", "B", "B", "B", "B", "B", "B", "B", "B", "B", "B", "B", "B", "B", "B", "Ru", "Ru", "Ru", "Ru", "Ru", "Ru", "Ru", "Ru", "Ru", "Ru", "Ru", "Ru", "P", "P", "P", "Ga", "Ga", "Ga", "Ga", "P", "Ga", "As", "Ga", "Ga", "As", "Ga", "As", "As", "P", "P", "P", "P", "Ga", "Ga", "Ga", "Ga", "Ga", "Ga", "Ga", "Ga", "As", "As", "As", "As", "Ga", "P", "Ga", "P", "Ga", "P", "Ga", "P", "As", "Ga", "As", "Ga", "As", "Ga", "As", "Ga", "Ga", "P", "Ga", "P", "Ga", "P", "Ga", "P", "As", "Ga", "As", "Ga", "As", "Ga", "As", "Ga", "Ga", "P", "Ga", "P", "Ga", "P", "Ga", "P", "As", "Ga", "As", "Ga", "As", "Ga", "As", "Ga", "Ga", "P", "Ga", "P", "Ga", "P", "Ga", "P", "As", "As", "As", "As", "Ga", "Ga", "Ga", "Ga", "Ga", "P", "Ga", "Ga", "P", "P", "Ga", "P", "As", "Ga", "Ga", "Ga", "As", "Ga", "As", "As", "Ru", "Ru", "Ru", "Ru", "Ru", "Ru", "Ru", "Ru", "Ru", "Ru", "Ru", "Ru", "B", "B", "B", "B", "B", "B", "B", "B", "B", "B", "B", "B", "B", "B", "B", "B", "B", "B", "B", "B", "B", "B", "B", "B", "Ru", "Ru", "Ru", "Ru", "Ru", "Ru", "Ru", "Ru", "Ru", "Ru", "Ru", "Ru", "B", "B", "B", "B", "B", "B", "B", "B", "B", "B", "B", "B", "Ru", "Ru", "Ru", "Ru", "Ru", "Ru", "Ru", "Ru", "Ru", "Ru", "Ru", "Ru", "B", "B", "B", "B", "B", "B", "B", "B", "B", "B", "B", "B", "B", "B", "B", "B", "B", "B", "B", "B", "B", "B", "B", "B", "Ru", "Ru", "Ru", "Ru", "Ru", "Ru", "Ru", "Ru", "Ru", "Ru", "Ru", "Ru", "B", "B", "B", "B", "B", "B", "B", "B", "B", "B", "B", "B", "Ru", "Ru", "Ru", "Ru", "Ru", "Ru", "Ru", "Ru", "Ru", "Ru", "Ru", "Ru", "B", "B", "B", "B", "B", "B", "B", "B", "B", "B", "B", "B", "B", "B", "B", "B", "B", "B", "B", "B", "B", "B", "B", "B", "Ru", "Ru", "Ru", "Ru", "Ru", "Ru", "Ru", "Ru", "Ru", "Ru", "Ru", "Ru", "B", "B", "B", "B", "B", "B", "B", "B", "B", "B", "B", "B", "Ru", "Ru", "Ru", "Ru", "Ru", "Ru", "Ru", "Ru", "Ru", "Ru", "Ru", "Ru"], "cartesian_positions_angstrom": [[-3.528, 5.485, -18.054], [-6.194, 1.286, -18.052], [-11.44, 1.315, -18.06], [-8.797, 5.485, -18.052], [-8.792, 2.73, -18.049], [-0.92, 1.28, -18.036], [-14.035, 5.45, -18.032], [-14.036, 2.705, -18.029], [-11.419, 4.083, -18.036], [-6.189, 4.085, -18.018], [-0.929, 4.052, -18.011], [-3.581, 2.702, -17.991], [-9.735, 1.339, -17.31], [-4.492, 1.296, -17.254], [-14.946, 1.305, -17.252], [-12.326, 5.475, -17.246], [-1.908, 2.653, -17.232], [-4.477, 4.122, -17.232], [-12.36, 2.698, -17.239], [-1.836, 5.442, -17.23], [-9.723, 4.109, -17.24], [-7.129, 2.676, -17.227], [-7.116, 5.473, -17.232], [-14.955, 4.052, -17.198], [-3.54, 5.521, -15.954], [-14.016, 5.49, -15.933], [-6.147, 1.308, -15.926], [-11.433, 4.08, -15.934], [-11.348, 1.334, -15.932], [-0.902, 1.247, -15.907], [-14.01, 2.634, -15.906], [-8.854, 5.542, -15.92], [-8.871, 2.702, -15.906], [-0.995, 4.0, -15.872], [-6.186, 4.026, -15.855], [-3.736, 2.706, -15.789], [-1.902, 2.522, -14.222], [-9.735, 1.43, -14.07], [-5.448, 2.403, -14.028], [-7.854, 4.53, -13.96], [-0.074, 5.379, -13.879], [-4.544, 4.819, -13.882], [-12.1, 5.516, -13.851], [-13.942, 1.447, -13.786], [-9.808, 2.529, -11.907], [-11.743, 4.091, -11.915], [-1.956, 2.867, -11.844], [-13.779, 2.726, -11.789], [-15.702, 4.244, -11.731], [-5.809, 2.73, -11.664], [-7.868, 4.002, -11.653], [-3.942, 4.253, -11.612], [-1.941, 1.46, -9.881], [-9.87, 1.327, -9.862], [-13.723, 1.385, -9.829], [-5.904, 1.336, -9.787], [-11.806, 5.523, -9.885], [-7.898, 5.595, -9.792], [-15.704, 5.668, -9.79], [-3.885, 5.695, -9.708], [-9.844, 2.707, -7.885], [-13.742, 2.726, -7.858], [-1.935, 2.763, -7.87], [-5.898, 2.744, -7.85], [-11.789, 4.155, -7.878], [-15.699, 4.189, -7.86], [-7.878, 4.148, -7.851], [-3.915, 4.169, -7.831], [-11.79, 0.039, -5.9], [-13.753, 1.387, -5.899], [-7.868, 0.046, -5.889], [-9.83, 1.384, -5.91], [-3.923, 0.057, -5.876], [-5.897, 1.388, -5.901], [0.006, 0.05, -5.884], [-1.957, 1.397, -5.915], [-11.791, 4.171, -3.931], [-13.756, 2.732, -3.931], [-7.861, 4.171, -3.931], [-9.826, 2.732, -3.931], [-3.93, 4.171, -3.931], [-5.896, 2.732, -3.931], [0.0, 4.171, -3.931], [-1.965, 2.732, -3.931], [-11.791, 0.049, -1.965], [-13.756, 1.39, -1.965], [-7.861, 0.049, -1.965], [-9.826, 1.39, -1.965], [-3.93, 0.049, -1.965], [-5.896, 1.39, -1.965], [0.0, 0.049, -1.965], [-1.965, 1.39, -1.965], [-11.791, 4.171, 0.0], [-13.756, 2.732, 0.0], [-7.861, 4.171, 0.0], [-9.826, 2.732, 0.0], [-3.93, 4.171, 0.0], [-5.896, 2.732, 0.0], [0.0, 4.171, 0.0], [-1.965, 2.732, 0.0], [-11.791, 0.049, 1.965], [-13.756, 1.39, 1.965], [-7.861, 0.049, 1.965], [-9.826, 1.39, 1.965], [-3.93, 0.049, 1.965], [-5.896, 1.39, 1.965], [0.0, 0.049, 1.965], [-1.965, 1.39, 1.965], [-11.791, 4.171, 3.931], [-13.756, 2.732, 3.931], [-7.861, 4.171, 3.931], [-9.826, 2.732, 3.931], [-3.93, 4.171, 3.931], [-5.896, 2.732, 3.931], [0.0, 4.171, 3.931], [-1.965, 2.732, 3.931], [-11.788, 0.041, 5.89], [-13.751, 1.402, 5.901], [-7.88, 0.017, 5.911], [-9.831, 1.372, 5.9], [-3.949, 0.046, 5.888], [-5.917, 1.368, 5.896], [0.018, 0.056, 5.896], [-1.962, 1.373, 5.87], [-3.95, 4.11, 7.827], [-11.765, 4.164, 7.864], [-7.907, 4.095, 7.882], [-15.714, 4.224, 7.911], [-1.941, 2.798, 7.741], [-13.744, 2.788, 7.83], [-5.935, 2.701, 7.853], [-9.847, 2.648, 7.893], [-3.859, 5.611, 9.694], [-2.016, 1.514, 9.682], [-11.822, 5.611, 9.816], [-0.023, 5.771, 9.812], [-5.905, 1.225, 9.742], [-13.75, 1.471, 9.782], [-7.86, 5.42, 9.9], [-9.794, 1.307, 9.896], [-11.902, 4.158, 11.814], [-10.069, 2.504, 11.927], [-2.588, 2.224, 11.912], [-13.813, 2.443, 11.964], [-3.338, 5.052, 12.046], [-5.871, 1.526, 12.052], [-7.7, 4.15, 12.083], [-15.567, 5.253, 12.221], [-1.617, 5.351, 13.977], [-4.119, 1.14, 13.979], [-14.649, 1.145, 14.006], [-6.797, 5.387, 14.031], [-6.79, 2.654, 14.036], [-14.615, 3.95, 14.04], [-9.334, 4.002, 14.044], [-11.981, 5.322, 14.048], [-11.998, 2.595, 14.051], [-9.397, 1.198, 14.05], [-4.093, 3.961, 14.064], [-1.519, 2.586, 14.07], [-12.916, 1.168, 15.335], [-5.065, 2.576, 15.346], [-5.071, 5.343, 15.35], [-7.682, 1.218, 15.352], [-15.526, 2.558, 15.355], [-10.29, 2.582, 15.357], [-10.318, 5.375, 15.357], [-2.431, 1.208, 15.361], [-12.921, 3.978, 15.37], [-15.57, 5.341, 15.369], [-2.439, 3.946, 15.386], [-7.696, 4.009, 15.406], [-4.138, 1.186, 16.141], [-1.531, 5.357, 16.142], [-14.607, 1.175, 16.148], [-11.996, 2.568, 16.152], [-9.374, 1.192, 16.156], [-11.995, 5.375, 16.158], [-6.751, 2.594, 16.161], [-6.745, 5.395, 16.165], [-14.606, 3.953, 16.165], [-9.399, 3.983, 16.167], [-4.143, 3.951, 16.175], [-1.49, 2.577, 16.18], [-5.025, 5.36, 17.564], [-5.031, 2.574, 17.57], [-7.649, 1.204, 17.57], [-10.272, 5.368, 17.572], [-7.652, 3.985, 17.572], [-10.271, 2.582, 17.566], [-12.889, 1.189, 17.567], [-15.512, 5.352, 17.563], [-12.884, 3.969, 17.567], [-15.499, 2.57, 17.574], [-2.408, 1.187, 17.563], [-2.405, 3.966, 17.573], [-6.767, 5.371, 18.98], [-6.769, 2.588, 18.981], [-9.388, 1.196, 18.982], [-12.008, 5.364, 18.98], [-9.39, 3.976, 18.981], [-12.008, 2.581, 18.978], [-14.626, 1.183, 18.979], [-1.528, 5.36, 18.979], [-14.625, 3.968, 18.978], [-1.525, 2.577, 18.982], [-4.146, 1.188, 18.978], [-4.148, 3.969, 18.98], [-5.028, 5.361, 20.402], [-5.029, 2.58, 20.402], [-7.649, 1.195, 20.403], [-10.27, 5.364, 20.404], [-7.649, 3.976, 20.404], [-10.27, 2.584, 20.402], [-12.89, 1.19, 20.402], [-15.51, 5.358, 20.4], [-12.889, 3.97, 20.402], [-15.509, 2.577, 20.403], [-2.408, 1.188, 20.401], [-2.408, 3.968, 20.404], [-6.758, 5.364, 21.805], [-6.758, 2.584, 21.805], [-9.378, 1.193, 21.804], [-11.999, 5.362, 21.804], [-9.378, 3.974, 21.804], [-11.999, 2.581, 21.804], [-14.619, 1.188, 21.804], [-1.517, 5.359, 21.804], [-14.619, 3.969, 21.803], [-1.517, 2.579, 21.804], [-4.137, 1.19, 21.804], [-4.137, 3.97, 21.804], [-5.063, 5.361, 22.581], [-5.063, 2.58, 22.582], [-7.683, 1.192, 22.582], [-10.304, 5.363, 22.581], [-7.683, 3.973, 22.582], [-10.304, 2.582, 22.581], [-12.924, 1.19, 22.581], [-15.544, 5.359, 22.581], [-12.924, 3.971, 22.581], [-15.544, 2.578, 22.581], [-2.443, 1.188, 22.581], [-2.443, 3.969, 22.582], [-6.793, 5.362, 23.986], [-6.793, 2.582, 23.986], [-9.414, 1.192, 23.984], [-12.034, 5.361, 23.984], [-9.414, 3.972, 23.984], [-12.034, 2.58, 23.984], [-14.655, 1.188, 23.985], [-1.553, 5.359, 23.986], [-14.655, 3.969, 23.985], [-1.553, 2.578, 23.986], [-4.173, 1.189, 23.986], [-4.173, 3.97, 23.986], [-5.049, 5.363, 25.4], [-5.049, 2.582, 25.4], [-7.669, 1.194, 25.399], [-10.29, 5.365, 25.398], [-7.669, 3.974, 25.399], [-10.29, 2.584, 25.398], [-12.911, 1.192, 25.398], [-15.532, 5.361, 25.399], [-12.912, 3.973, 25.398], [-15.532, 2.581, 25.399], [-2.43, 1.19, 25.4], [-2.43, 3.971, 25.4], [-6.79, 5.362, 26.816], [-6.79, 2.582, 26.816], [-9.411, 1.192, 26.813], [-12.032, 5.362, 26.813], [-9.411, 3.973, 26.813], [-12.032, 2.581, 26.813], [-14.653, 1.189, 26.815], [-1.552, 5.359, 26.817], [-14.653, 3.969, 26.815], [-1.552, 2.578, 26.817], [-4.171, 1.19, 26.818], [-4.171, 3.97, 26.818], [-5.059, 5.362, 28.221], [-5.059, 2.581, 28.222], [-7.679, 1.193, 28.218], [-10.3, 5.365, 28.214], [-7.679, 3.973, 28.218], [-10.3, 2.584, 28.214], [-12.921, 1.192, 28.216], [-15.542, 5.36, 28.219], [-12.921, 3.973, 28.216], [-15.542, 2.58, 28.219], [-2.44, 1.188, 28.222], [-2.44, 3.969, 28.221], [-6.753, 5.362, 28.996], [-6.753, 2.582, 28.996], [-9.373, 1.194, 28.992], [-11.995, 5.363, 28.992], [-9.374, 3.975, 28.992], [-11.995, 2.583, 28.992], [-14.616, 1.189, 28.995], [-1.514, 5.358, 28.999], [-14.616, 3.97, 28.995], [-1.514, 2.577, 28.999], [-4.133, 1.19, 28.999], [-4.133, 3.971, 28.999], [-5.024, 5.362, 30.402], [-5.024, 2.582, 30.405], [-7.644, 1.193, 30.399], [-10.266, 5.367, 30.391], [-7.645, 3.973, 30.398], [-10.266, 2.586, 30.393], [-12.888, 1.193, 30.394], [-15.507, 5.359, 30.399], [-12.888, 3.973, 30.396], [-15.508, 2.578, 30.401], [-2.405, 1.186, 30.406], [-2.404, 3.967, 30.402], [-6.765, 5.364, 31.818], [-6.762, 2.582, 31.82], [-9.385, 1.203, 31.811], [-12.01, 5.368, 31.811], [-9.388, 3.98, 31.809], [-12.008, 2.587, 31.81], [-14.628, 1.192, 31.818], [-1.522, 5.357, 31.825], [-14.629, 3.969, 31.82], [-1.525, 2.57, 31.825], [-4.146, 1.195, 31.826], [-4.143, 3.974, 31.823], [-5.027, 5.368, 33.235], [-5.028, 2.587, 33.247], [-7.648, 1.195, 33.235], [-10.273, 5.379, 33.216], [-7.652, 3.969, 33.226], [-10.273, 2.596, 33.223], [-12.895, 1.199, 33.225], [-15.502, 5.358, 33.236], [-12.891, 3.972, 33.23], [-15.511, 2.575, 33.239], [-2.412, 1.179, 33.246], [-2.394, 3.958, 33.233]]}, "structure_relaxed_in_r2scan": {"lattice_angstrom": [[0.0, 5.561, 0.0], [-15.722, 0.0, 0.0], [-0.6, -1.51, 52.626]], "species": ["B", "B", "B", "B", "B", "B", "B", "B", "B", "B", "B", "B", "B", "B", "B", "B", "B", "B", "B", "B", "B", "B", "B", "B", "Ru", "Ru", "Ru", "Ru", "Ru", "Ru", "Ru", "Ru", "Ru", "Ru", "Ru", "Ru", "P", "P", "P", "Ga", "Ga", "Ga", "Ga", "P", "Ga", "As", "Ga", "Ga", "As", "Ga", "As", "As", "P", "P", "P", "P", "Ga", "Ga", "Ga", "Ga", "Ga", "Ga", "Ga", "Ga", "As", "As", "As", "As", "Ga", "P", "Ga", "P", "Ga", "P", "Ga", "P", "As", "Ga", "As", "Ga", "As", "Ga", "As", "Ga", "Ga", "P", "Ga", "P", "Ga", "P", "Ga", "P", "As", "Ga", "As", "Ga", "As", "Ga", "As", "Ga", "Ga", "P", "Ga", "P", "Ga", "P", "Ga", "P", "As", "Ga", "As", "Ga", "As", "Ga", "As", "Ga", "Ga", "P", "Ga", "P", "Ga", "P", "Ga", "P", "As", "As", "As", "As", "Ga", "Ga", "Ga", "Ga", "Ga", "P", "Ga", "Ga", "P", "P", "Ga", "P", "As", "Ga", "Ga", "Ga", "As", "Ga", "As", "As", "Ru", "Ru", "Ru", "Ru", "Ru", "Ru", "Ru", "Ru", "Ru", "Ru", "Ru", "Ru", "B", "B", "B", "B", "B", "B", "B", "B", "B", "B", "B", "B", "B", "B", "B", "B", "B", "B", "B", "B", "B", "B", "B", "B", "Ru", "Ru", "Ru", "Ru", "Ru", "Ru", "Ru", "Ru", "Ru", "Ru", "Ru", "Ru", "B", "B", "B", "B", "B", "B", "B", "B", "B", "B", "B", "B", "Ru", "Ru", "Ru", "Ru", "Ru", "Ru", "Ru", "Ru", "Ru", "Ru", "Ru", "Ru", "B", "B", "B", "B", "B", "B", "B", "B", "B", "B", "B", "B", "B", "B", "B", "B", "B", "B", "B", "B", "B", "B", "B", "B", "Ru", "Ru", "Ru", "Ru", "Ru", "Ru", "Ru", "Ru", "Ru", "Ru", "Ru", "Ru", "B", "B", "B", "B", "B", "B", "B", "B", "B", "B", "B", "B", "Ru", "Ru", "Ru", "Ru", "Ru", "Ru", "Ru", "Ru", "Ru", "Ru", "Ru", "Ru", "B", "B", "B", "B", "B", "B", "B", "B", "B", "B", "B", "B", "B", "B", "B", "B", "B", "B", "B", "B", "B", "B", "B", "B", "Ru", "Ru", "Ru", "Ru", "Ru", "Ru", "Ru", "Ru", "Ru", "Ru", "Ru", "Ru", "B", "B", "B", "B", "B", "B", "B", "B", "B", "B", "B", "B", "Ru", "Ru", "Ru", "Ru", "Ru", "Ru", "Ru", "Ru", "Ru", "Ru", "Ru", "Ru"], "cartesian_positions_angstrom": [[-3.487, 5.503, -18.057], [-6.166, 1.3, -18.057], [-11.404, 1.334, -18.067], [-8.778, 5.5, -18.042], [-8.771, 2.753, -18.058], [-0.88, 1.294, -18.036], [-14.007, 5.475, -18.036], [-14.01, 2.722, -18.043], [-11.39, 4.099, -18.056], [-6.176, 4.101, -18.016], [-0.9, 4.068, -18.012], [-3.554, 2.72, -17.984], [-9.703, 1.359, -17.304], [-4.47, 1.304, -17.248], [-14.916, 1.323, -17.272], [-12.3, 5.499, -17.27], [-1.89, 2.664, -17.224], [-4.468, 4.154, -17.219], [-12.338, 2.713, -17.261], [-1.782, 5.451, -17.242], [-9.716, 4.138, -17.244], [-7.117, 2.686, -17.236], [-7.106, 5.496, -17.224], [-14.93, 4.071, -17.202], [-3.445, 5.55, -15.966], [-13.957, 5.517, -15.904], [-6.102, 1.318, -15.928], [-11.448, 4.109, -15.937], [-11.306, 1.376, -15.926], [-0.813, 1.26, -15.906], [-14.0, 2.649, -15.891], [-8.843, 5.567, -15.883], [-8.851, 2.744, -15.899], [-0.972, 4.003, -15.858], [-6.229, 4.037, -15.826], [-3.765, 2.729, -15.764], [-1.897, 2.491, -14.248], [-9.691, 1.507, -14.113], [-5.472, 2.474, -14.058], [-7.981, 4.363, -13.979], [-0.077, 5.354, -13.896], [-4.55, 4.988, -13.914], [-12.12, 5.374, -13.899], [-13.913, 1.462, -13.827], [-9.86, 2.483, -11.875], [-11.778, 4.086, -11.847], [-1.996, 2.867, -11.874], [-13.792, 2.684, -11.767], [-15.714, 4.229, -11.749], [-5.82, 2.763, -11.665], [-7.921, 3.973, -11.654], [-3.97, 4.294, -11.652], [-1.958, 1.473, -9.883], [-9.895, 1.309, -9.819], [-13.751, 1.37, -9.8], [-5.923, 1.346, -9.792], [-11.832, 5.509, -9.841], [-7.911, 5.592, -9.817], [-15.737, 5.657, -9.806], [-3.903, 5.705, -9.733], [-9.85, 2.7, -7.872], [-13.769, 2.722, -7.845], [-1.956, 2.757, -7.876], [-5.913, 2.742, -7.859], [-11.806, 4.14, -7.842], [-15.722, 4.19, -7.858], [-7.888, 4.152, -7.858], [-3.932, 4.175, -7.846], [-11.798, 0.043, -5.896], [-13.765, 1.384, -5.885], [-7.869, 0.042, -5.897], [-9.832, 1.381, -5.893], [-3.932, 0.051, -5.888], [-5.902, 1.389, -5.897], [-0.009, 0.049, -5.889], [-1.968, 1.398, -5.908], [-11.791, 4.171, -3.931], [-13.756, 2.732, -3.931], [-7.861, 4.171, -3.931], [-9.826, 2.732, -3.931], [-3.93, 4.171, -3.931], [-5.896, 2.732, -3.931], [0.0, 4.171, -3.931], [-1.965, 2.732, -3.931], [-11.791, 0.049, -1.965], [-13.756, 1.39, -1.965], [-7.861, 0.049, -1.965], [-9.826, 1.39, -1.965], [-3.93, 0.049, -1.965], [-5.896, 1.39, -1.965], [0.0, 0.049, -1.965], [-1.965, 1.39, -1.965], [-11.791, 4.171, 0.0], [-13.756, 2.732, 0.0], [-7.861, 4.171, 0.0], [-9.826, 2.732, 0.0], [-3.93, 4.171, 0.0], [-5.896, 2.732, 0.0], [0.0, 4.171, 0.0], [-1.965, 2.732, 0.0], [-11.791, 0.049, 1.965], [-13.756, 1.39, 1.965], [-7.861, 0.049, 1.965], [-9.826, 1.39, 1.965], [-3.93, 0.049, 1.965], [-5.896, 1.39, 1.965], [0.0, 0.049, 1.965], [-1.965, 1.39, 1.965], [-11.791, 4.171, 3.931], [-13.756, 2.732, 3.931], [-7.861, 4.171, 3.931], [-9.826, 2.732, 3.931], [-3.93, 4.171, 3.931], [-5.896, 2.732, 3.931], [0.0, 4.171, 3.931], [-1.965, 2.732, 3.931], [-11.794, 0.035, 5.894], [-13.752, 1.394, 5.895], [-7.872, 0.015, 5.912], [-9.831, 1.359, 5.874], [-3.943, 0.04, 5.903], [-5.911, 1.364, 5.897], [0.017, 0.046, 5.91], [-1.957, 1.374, 5.876], [-3.954, 4.085, 7.828], [-11.775, 4.146, 7.853], [-7.905, 4.079, 7.857], [-15.696, 4.208, 7.917], [-1.926, 2.785, 7.77], [-13.745, 2.746, 7.85], [-5.94, 2.673, 7.876], [-9.851, 2.632, 7.864], [-3.872, 5.599, 9.684], [-1.997, 1.441, 9.67], [-11.822, 5.569, 9.819], [-0.0, 5.714, 9.862], [-5.924, 1.205, 9.77], [-13.746, 1.451, 9.82], [-7.881, 5.391, 9.887], [-9.806, 1.296, 9.838], [-11.783, 4.176, 11.87], [-10.018, 2.363, 11.954], [-2.282, 2.092, 11.941], [-13.79, 2.474, 11.987], [-3.496, 5.141, 12.094], [-5.908, 1.53, 12.081], [-7.677, 4.213, 12.118], [-15.588, 5.183, 12.273], [-1.759, 5.411, 13.926], [-4.214, 1.17, 13.992], [-14.623, 1.162, 14.005], [-6.807, 5.422, 14.059], [-6.816, 2.67, 14.039], [-14.504, 3.939, 14.06], [-9.281, 4.039, 14.089], [-11.931, 5.323, 14.067], [-11.972, 2.615, 14.06], [-9.453, 1.256, 14.081], [-4.109, 4.002, 14.102], [-1.437, 2.658, 14.1], [-12.9, 1.176, 15.364], [-5.09, 2.612, 15.385], [-5.097, 5.379, 15.396], [-7.709, 1.248, 15.391], [-15.491, 2.577, 15.381], [-10.286, 2.62, 15.426], [-10.292, 5.397, 15.421], [-2.457, 1.272, 15.366], [-12.894, 3.999, 15.418], [-15.588, 5.356, 15.347], [-2.451, 3.981, 15.397], [-7.681, 4.036, 15.45], [-4.152, 1.223, 16.173], [-1.533, 5.399, 16.124], [-14.601, 1.184, 16.157], [-11.99, 2.587, 16.188], [-9.371, 1.216, 16.216], [-11.977, 5.39, 16.204], [-6.762, 2.611, 16.193], [-6.752, 5.429, 16.208], [-14.586, 3.979, 16.178], [-9.38, 4.008, 16.219], [-4.145, 3.982, 16.217], [-1.47, 2.618, 16.201], [-5.033, 5.391, 17.583], [-5.044, 2.599, 17.586], [-7.662, 1.232, 17.602], [-10.276, 5.388, 17.609], [-7.656, 4.011, 17.596], [-10.277, 2.602, 17.598], [-12.9, 1.205, 17.579], [-15.522, 5.373, 17.553], [-12.89, 3.991, 17.588], [-15.498, 2.588, 17.58], [-2.408, 1.22, 17.556], [-2.406, 4.006, 17.574], [-6.767, 5.396, 19.007], [-6.771, 2.611, 19.01], [-9.392, 1.213, 19.019], [-12.014, 5.381, 19.006], [-9.39, 3.993, 19.016], [-12.017, 2.597, 19.005], [-14.634, 1.196, 18.99], [-1.524, 5.388, 18.987], [-14.633, 3.991, 18.987], [-1.524, 2.603, 18.984], [-4.141, 1.214, 18.994], [-4.146, 3.991, 18.991], [-5.034, 5.383, 20.403], [-5.031, 2.602, 20.403], [-7.656, 1.215, 20.414], [-10.278, 5.382, 20.415], [-7.654, 3.996, 20.412], [-10.278, 2.602, 20.413], [-12.901, 1.206, 20.404], [-15.52, 5.375, 20.394], [-12.9, 3.987, 20.407], [-15.517, 2.595, 20.4], [-2.413, 1.21, 20.392], [-2.414, 3.99, 20.397], [-6.755, 5.383, 21.8], [-6.755, 2.602, 21.8], [-9.378, 1.21, 21.803], [-12.001, 5.377, 21.799], [-9.378, 3.99, 21.803], [-12.001, 2.596, 21.799], [-14.622, 1.204, 21.793], [-1.519, 5.377, 21.79], [-14.62, 3.984, 21.794], [-1.516, 2.598, 21.79], [-4.135, 1.209, 21.794], [-4.135, 3.99, 21.794], [-5.056, 5.379, 22.58], [-5.056, 2.599, 22.581], [-7.678, 1.21, 22.587], [-10.3, 5.379, 22.587], [-7.678, 3.99, 22.586], [-10.3, 2.599, 22.586], [-12.922, 1.205, 22.58], [-15.541, 5.375, 22.575], [-12.922, 3.986, 22.581], [-15.541, 2.594, 22.577], [-2.438, 1.206, 22.574], [-2.438, 3.986, 22.576], [-6.779, 5.379, 23.981], [-6.779, 2.598, 23.982], [-9.401, 1.207, 23.983], [-12.024, 5.376, 23.979], [-9.402, 3.988, 23.983], [-12.024, 2.595, 23.979], [-14.646, 1.203, 23.975], [-1.544, 5.375, 23.974], [-14.645, 3.984, 23.976], [-1.543, 2.594, 23.974], [-4.161, 1.206, 23.977], [-4.161, 3.987, 23.978], [-5.042, 5.375, 25.392], [-5.042, 2.595, 25.392], [-7.662, 1.206, 25.391], [-10.285, 5.377, 25.39], [-7.662, 3.986, 25.391], [-10.285, 2.596, 25.39], [-12.907, 1.204, 25.386], [-15.528, 5.373, 25.385], [-12.907, 3.984, 25.386], [-15.527, 2.593, 25.385], [-2.425, 1.203, 25.387], [-2.424, 3.983, 25.387], [-6.781, 5.375, 26.803], [-6.781, 2.594, 26.803], [-9.401, 1.205, 26.801], [-12.024, 5.375, 26.797], [-9.4, 3.986, 26.801], [-12.023, 2.594, 26.797], [-14.645, 1.202, 26.796], [-1.543, 5.372, 26.797], [-14.644, 3.982, 26.796], [-1.543, 2.591, 26.797], [-4.163, 1.203, 26.802], [-4.161, 3.983, 26.802], [-5.058, 5.372, 28.201], [-5.057, 2.593, 28.203], [-7.677, 1.204, 28.2], [-10.299, 5.376, 28.194], [-7.676, 3.984, 28.2], [-10.299, 2.596, 28.193], [-12.922, 1.203, 28.191], [-15.542, 5.371, 28.192], [-12.921, 3.984, 28.193], [-15.542, 2.59, 28.194], [-2.439, 1.2, 28.198], [-2.439, 3.98, 28.195], [-6.755, 5.374, 28.986], [-6.755, 2.593, 28.986], [-9.376, 1.206, 28.981], [-11.998, 5.374, 28.978], [-9.375, 3.986, 28.981], [-11.999, 2.594, 28.977], [-14.621, 1.2, 28.977], [-1.519, 5.369, 28.98], [-14.62, 3.981, 28.977], [-1.52, 2.588, 28.98], [-4.139, 1.201, 28.985], [-4.135, 3.982, 28.985], [-5.033, 5.372, 30.38], [-5.032, 2.592, 30.384], [-7.654, 1.203, 30.378], [-10.274, 5.379, 30.368], [-7.651, 3.983, 30.377], [-10.277, 2.598, 30.366], [-12.9, 1.203, 30.364], [-15.52, 5.37, 30.367], [-12.898, 3.984, 30.367], [-15.521, 2.589, 30.372], [-2.418, 1.196, 30.378], [-2.415, 3.977, 30.372], [-6.767, 5.368, 31.788], [-6.763, 2.59, 31.785], [-9.388, 1.216, 31.774], [-12.013, 5.375, 31.764], [-9.39, 3.991, 31.77], [-12.014, 2.592, 31.762], [-14.636, 1.202, 31.769], [-1.53, 5.369, 31.784], [-14.637, 3.978, 31.773], [-1.531, 2.576, 31.782], [-4.145, 1.206, 31.787], [-4.145, 3.982, 31.791], [-5.028, 5.382, 33.202], [-5.03, 2.596, 33.222], [-7.652, 1.201, 33.2], [-10.278, 5.389, 33.182], [-7.661, 3.972, 33.195], [-10.283, 2.611, 33.176], [-12.901, 1.205, 33.174], [-15.509, 5.372, 33.186], [-12.898, 3.979, 33.183], [-15.519, 2.585, 33.198], [-2.419, 1.186, 33.215], [-2.398, 3.962, 33.187]]}}, {"contact_face": "(0001)", "contact_strains_percent": [-2.5, -4.4], "area_angstrom2": 109.3, "formula": "As35B128Ga65P31Ru96", "electron_barrier_eV": 0.74, "hole_barrier_eV": 1.07, "interface_energy_J_per_m2": 1.09, "k_mesh": [6, 2, 1], "largest_force_eV_per_angstrom": 0.089, "relaxation_settled": true, "thickest_mixed_layer_angstrom": 0.0, "contact_atoms": 224, "contact_atoms_over_3.6_angstrom_from_the_semiconductors": 182, "structure_from_the_learned_potential": {"lattice_angstrom": [[0.0, 5.561, 0.0], [-19.652, 0.0, 0.0], [-2.473, 2.643, 44.619]], "species": ["B", "B", "B", "B", "B", "B", "B", "B", "B", "B", "B", "B", "B", "B", "B", "B", "B", "B", "B", "B", "B", "B", "B", "B", "B", "B", "B", "B", "B", "B", "B", "B", "Ru", "Ru", "Ru", "Ru", "Ru", "Ru", "Ru", "Ru", "Ru", "Ru", "Ru", "Ru", "Ru", "Ru", "Ru", "Ru", "As", "As", "Ga", "As", "Ga", "Ga", "As", "Ga", "Ga", "As", "P", "P", "P", "Ga", "Ga", "P", "P", "Ga", "Ga", "Ga", "Ga", "Ga", "Ga", "Ga", "Ga", "As", "As", "As", "As", "As", "Ga", "P", "Ga", "P", "Ga", "P", "Ga", "P", "Ga", "P", "As", "Ga", "As", "Ga", "As", "Ga", "As", "Ga", "As", "Ga", "Ga", "P", "Ga", "P", "Ga", "P", "Ga", "P", "Ga", "P", "As", "Ga", "As", "Ga", "As", "Ga", "As", "Ga", "As", "Ga", "Ga", "P", "Ga", "P", "Ga", "P", "Ga", "P", "Ga", "P", "As", "Ga", "As", "Ga", "As", "Ga", "As", "Ga", "As", "Ga", "Ga", "P", "Ga", "P", "Ga", "P", "Ga", "P", "Ga", "P", "As", "As", "As", "As", "As", "Ga", "Ga", "Ga", "Ga", "Ga", "Ga", "Ga", "Ga", "Ga", "P", "P", "P", "P", "Ga", "P", "As", "Ga", "Ga", "Ga", "As", "As", "Ga", "Ga", "As", "As", "P", "Ru", "Ru", "Ru", "Ru", "Ru", "Ru", "Ru", "Ru", "Ru", "Ru", "Ru", "Ru", "Ru", "Ru", "Ru", "Ru", "B", "B", "B", "B", "B", "B", "B", "B", "B", "B", "B", "B", "B", "B", "B", "B", "B", "B", "B", "B", "B", "B", "B", "B", "B", "B", "B", "B", "B", "B", "B", "B", "Ru", "Ru", "Ru", "Ru", "Ru", "Ru", "Ru", "Ru", "Ru", "Ru", "Ru", "Ru", "Ru", "Ru", "Ru", "Ru", "B", "B", "B", "B", "B", "B", "B", "B", "B", "B", "B", "B", "B", "B", "B", "B", "Ru", "Ru", "Ru", "Ru", "Ru", "Ru", "Ru", "Ru", "Ru", "Ru", "Ru", "Ru", "Ru", "Ru", "Ru", "Ru", "B", "B", "B", "B", "B", "B", "B", "B", "B", "B", "B", "B", "B", "B", "B", "B", "B", "B", "B", "B", "B", "B", "B", "B", "B", "B", "B", "B", "B", "B", "B", "B", "Ru", "Ru", "Ru", "Ru", "Ru", "Ru", "Ru", "Ru", "Ru", "Ru", "Ru", "Ru", "Ru", "Ru", "Ru", "Ru", "B", "B", "B", "B", "B", "B", "B", "B", "B", "B", "B", "B", "B", "B", "B", "B", "Ru", "Ru", "Ru", "Ru", "Ru", "Ru", "Ru", "Ru", "Ru", "Ru", "Ru", "Ru", "Ru", "Ru", "Ru", "Ru"], "cartesian_positions_angstrom": [[-16.382, 4.207, -16.178], [-1.643, 4.23, -16.198], [-18.839, 2.826, -16.191], [-11.44, 4.253, -16.177], [-6.529, 4.24, -16.185], [-9.019, 5.66, -16.179], [-18.831, 5.631, -16.183], [-9.012, 2.859, -16.174], [-1.657, 1.433, -16.187], [-16.391, 1.45, -16.168], [-11.469, 1.47, -16.164], [-13.935, 2.86, -16.155], [-6.558, 1.449, -16.17], [-4.095, 2.83, -16.177], [-4.103, 5.631, -16.176], [-13.923, 5.646, -16.139], [-8.162, 4.264, -15.426], [-18.004, 4.228, -15.41], [-0.807, 5.631, -15.416], [-13.073, 4.261, -15.387], [-0.824, 2.819, -15.418], [-15.548, 5.605, -15.388], [-3.251, 4.236, -15.408], [-5.721, 2.843, -15.384], [-8.179, 1.479, -15.38], [-5.715, 5.63, -15.386], [-10.633, 2.867, -15.372], [-10.632, 5.645, -15.375], [-15.55, 2.82, -15.362], [-18.021, 1.439, -15.372], [-13.103, 1.473, -15.349], [-3.281, 1.434, -15.374], [-1.604, 4.225, -14.081], [-16.399, 4.212, -14.027], [-1.654, 1.457, -14.062], [-6.54, 1.465, -14.045], [-6.584, 4.245, -14.051], [-4.082, 2.861, -14.056], [-18.859, 2.875, -14.062], [-11.479, 4.264, -14.04], [-18.879, 5.574, -14.051], [-4.088, 5.566, -14.044], [-13.903, 2.9, -14.022], [-8.98, 5.633, -14.023], [-8.99, 2.907, -14.025], [-11.461, 1.482, -14.011], [-16.401, 1.412, -14.007], [-13.928, 5.626, -13.929], [-15.732, 5.502, -12.146], [-8.119, 4.344, -12.064], [-9.927, 1.651, -12.035], [-19.634, 4.282, -11.95], [-17.418, 2.568, -11.962], [-12.979, 1.748, -11.937], [-12.714, 4.347, -11.949], [-5.787, 2.626, -11.909], [-2.074, 2.692, -11.832], [-3.958, 4.325, -11.801], [-1.958, 1.429, -9.834], [-5.963, 1.394, -9.852], [-9.876, 1.187, -9.751], [-7.879, 5.494, -9.851], [-19.605, 5.68, -9.902], [-17.669, 1.54, -9.801], [-13.669, 1.395, -9.687], [-3.955, 5.682, -9.781], [-11.89, 5.434, -9.759], [-15.698, 5.787, -9.714], [-9.802, 2.656, -7.856], [-5.88, 2.688, -7.854], [-1.951, 2.765, -7.862], [-17.723, 2.806, -7.818], [-13.741, 2.762, -7.785], [-15.721, 4.18, -7.892], [-7.843, 4.097, -7.88], [-0.009, 4.245, -7.903], [-3.938, 4.166, -7.874], [-11.753, 4.083, -7.797], [-15.734, 0.049, -5.896], [-17.693, 1.405, -5.903], [-11.779, 0.047, -5.881], [-13.763, 1.37, -5.88], [-7.848, 0.013, -5.907], [-9.806, 1.356, -5.886], [-3.923, 0.04, -5.894], [-5.892, 1.366, -5.894], [-0.012, 0.066, -5.89], [-1.969, 1.407, -5.907], [-15.722, 4.171, -3.931], [-17.687, 2.732, -3.931], [-11.791, 4.171, -3.931], [-13.756, 2.732, -3.931], [-7.861, 4.171, -3.931], [-9.826, 2.732, -3.931], [-3.93, 4.171, -3.931], [-5.896, 2.732, -3.931], [0.0, 4.171, -3.931], [-1.965, 2.732, -3.931], [-15.722, 0.049, -1.965], [-17.687, 1.39, -1.965], [-11.791, 0.049, -1.965], [-13.756, 1.39, -1.965], [-7.861, 0.049, -1.965], [-9.826, 1.39, -1.965], [-3.93, 0.049, -1.965], [-5.896, 1.39, -1.965], [0.0, 0.049, -1.965], [-1.965, 1.39, -1.965], [-15.722, 4.171, 0.0], [-17.687, 2.732, 0.0], [-11.791, 4.171, 0.0], [-13.756, 2.732, 0.0], [-7.861, 4.171, 0.0], [-9.826, 2.732, 0.0], [-3.93, 4.171, 0.0], [-5.896, 2.732, 0.0], [0.0, 4.171, 0.0], [-1.965, 2.732, 0.0], [-15.722, 0.049, 1.965], [-17.687, 1.39, 1.965], [-11.791, 0.049, 1.965], [-13.756, 1.39, 1.965], [-7.861, 0.049, 1.965], [-9.826, 1.39, 1.965], [-3.93, 0.049, 1.965], [-5.896, 1.39, 1.965], [0.0, 0.049, 1.965], [-1.965, 1.39, 1.965], [-15.722, 4.171, 3.931], [-17.687, 2.732, 3.931], [-11.791, 4.171, 3.931], [-13.756, 2.732, 3.931], [-7.861, 4.171, 3.931], [-9.826, 2.732, 3.931], [-3.93, 4.171, 3.931], [-5.896, 2.732, 3.931], [0.0, 4.171, 3.931], [-1.965, 2.732, 3.931], [-15.719, 0.043, 5.892], [-17.707, 1.357, 5.875], [-11.793, 0.014, 5.914], [-13.744, 1.364, 5.89], [-7.842, 0.062, 5.875], [-9.827, 1.368, 5.881], [-3.945, 0.051, 5.898], [-5.89, 1.409, 5.9], [-0.021, 0.029, 5.905], [-1.979, 1.387, 5.9], [-15.722, 4.063, 7.804], [-7.839, 4.193, 7.841], [-0.029, 4.141, 7.895], [-11.78, 4.107, 7.902], [-3.951, 4.221, 7.913], [-9.775, 2.76, 7.784], [-2.027, 2.77, 7.824], [-17.699, 2.72, 7.8], [-5.886, 2.745, 7.867], [-13.764, 2.673, 7.864], [-0.03, 5.732, 9.723], [-11.739, 5.681, 9.746], [-15.811, 5.344, 9.816], [-7.891, 5.642, 9.79], [-17.631, 1.297, 9.666], [-13.84, 1.175, 9.714], [-9.81, 1.494, 9.755], [-1.987, 1.506, 9.818], [-3.909, 5.625, 9.931], [-5.902, 1.383, 9.831], [-7.954, 4.22, 11.792], [-6.11, 2.57, 11.863], [-17.037, 1.69, 11.922], [-9.829, 2.515, 11.935], [-16.949, 4.254, 11.974], [-4.03, 4.198, 11.988], [-14.162, 1.63, 11.972], [-1.763, 2.472, 12.01], [-0.163, 5.346, 12.143], [-11.402, 5.379, 12.172], [-14.023, 4.145, 12.206], [-18.028, 5.469, 13.995], [-13.11, 5.482, 14.0], [-10.658, 1.278, 14.023], [-0.804, 1.259, 14.036], [-15.577, 4.114, 14.039], [-13.148, 2.751, 14.041], [-15.582, 1.326, 14.044], [-8.173, 5.424, 14.048], [-0.82, 4.077, 14.059], [-10.655, 4.077, 14.055], [-17.977, 2.746, 14.061], [-3.283, 2.725, 14.072], [-8.179, 2.714, 14.066], [-3.294, 5.442, 14.074], [-5.724, 1.312, 14.069], [-5.691, 4.096, 14.084], [-9.01, 1.291, 15.373], [-18.835, 1.338, 15.389], [-11.487, 2.682, 15.392], [-13.934, 1.328, 15.395], [-4.098, 1.3, 15.406], [-6.572, 5.483, 15.406], [-6.549, 2.683, 15.407], [-1.655, 2.675, 15.418], [-16.388, 5.502, 15.412], [-1.659, 5.472, 15.419], [-16.378, 2.712, 15.414], [-9.027, 4.086, 15.415], [-18.862, 4.1, 15.42], [-11.478, 5.467, 15.428], [-13.937, 4.106, 15.441], [-4.109, 4.096, 15.447], [-18.014, 5.5, 16.181], [-8.189, 5.486, 16.188], [-8.184, 2.682, 16.189], [-5.721, 1.292, 16.198], [-10.633, 1.31, 16.19], [-0.81, 1.305, 16.203], [-13.103, 5.504, 16.197], [-18.013, 2.715, 16.199], [-3.264, 5.495, 16.207], [-15.553, 1.317, 16.2], [-3.274, 2.684, 16.21], [-13.089, 2.703, 16.202], [-10.642, 4.066, 16.202], [-5.746, 4.088, 16.206], [-0.83, 4.072, 16.212], [-15.559, 4.107, 16.213], [-18.839, 4.1, 17.636], [-18.836, 1.319, 17.634], [-16.382, 2.709, 17.642], [-13.922, 4.101, 17.645], [-16.385, 5.492, 17.642], [-13.926, 1.319, 17.641], [-11.468, 2.695, 17.644], [-9.011, 4.085, 17.634], [-11.468, 5.479, 17.636], [-9.014, 1.307, 17.634], [-6.557, 2.691, 17.633], [-4.102, 4.089, 17.641], [-6.56, 5.476, 17.643], [-4.1, 1.306, 17.65], [-1.646, 2.692, 17.653], [-1.641, 5.478, 17.647], [-0.817, 4.091, 19.071], [-0.815, 1.309, 19.07], [-18.015, 2.71, 19.067], [-15.559, 4.101, 19.07], [-18.016, 5.491, 19.067], [-15.56, 1.32, 19.07], [-13.102, 2.709, 19.07], [-10.644, 4.091, 19.064], [-13.1, 5.491, 19.068], [-10.644, 1.31, 19.064], [-8.19, 2.7, 19.061], [-5.736, 4.088, 19.066], [-8.192, 5.481, 19.064], [-5.735, 1.308, 19.069], [-3.279, 2.701, 19.072], [-3.275, 5.48, 19.071], [-18.84, 4.096, 20.502], [-18.839, 1.316, 20.5], [-16.384, 2.709, 20.504], [-13.929, 4.099, 20.504], [-16.385, 5.489, 20.503], [-13.929, 1.319, 20.501], [-11.473, 2.705, 20.5], [-9.017, 4.093, 20.497], [-11.472, 5.486, 20.498], [-9.017, 1.312, 20.496], [-6.561, 2.701, 20.497], [-4.104, 4.091, 20.502], [-6.561, 5.481, 20.5], [-4.103, 1.31, 20.504], [-1.645, 2.701, 20.505], [-1.645, 5.482, 20.504], [-0.821, 4.093, 21.94], [-0.821, 1.312, 21.939], [-18.017, 2.706, 21.944], [-15.563, 4.1, 21.947], [-18.017, 5.487, 21.943], [-15.563, 1.319, 21.946], [-13.108, 2.71, 21.941], [-10.651, 4.098, 21.937], [-13.107, 5.49, 21.941], [-10.651, 1.316, 21.937], [-8.195, 2.704, 21.934], [-5.738, 4.092, 21.935], [-8.196, 5.484, 21.936], [-5.739, 1.312, 21.936], [-3.28, 2.702, 21.936], [-3.28, 5.482, 21.937], [-18.851, 4.095, 22.709], [-18.851, 1.315, 22.708], [-16.396, 2.709, 22.713], [-13.942, 4.101, 22.71], [-16.396, 5.49, 22.712], [-13.942, 1.32, 22.709], [-11.486, 2.708, 22.706], [-9.03, 4.095, 22.702], [-11.486, 5.489, 22.705], [-9.03, 1.314, 22.703], [-6.574, 2.702, 22.702], [-4.116, 4.092, 22.704], [-6.574, 5.483, 22.704], [-4.116, 1.311, 22.705], [-1.657, 2.702, 22.706], [-1.657, 5.483, 22.706], [-0.834, 4.093, 24.142], [-0.834, 1.312, 24.14], [-18.03, 2.705, 24.152], [-15.575, 4.1, 24.156], [-18.029, 5.485, 24.148], [-15.574, 1.32, 24.154], [-13.12, 2.712, 24.145], [-10.663, 4.1, 24.141], [-13.12, 5.492, 24.146], [-10.663, 1.319, 24.141], [-8.207, 2.705, 24.138], [-5.751, 4.092, 24.138], [-8.207, 5.485, 24.141], [-5.751, 1.312, 24.138], [-3.293, 2.701, 24.135], [-3.293, 5.481, 24.137], [-18.849, 4.093, 25.579], [-18.85, 1.313, 25.58], [-16.394, 2.714, 25.59], [-13.946, 4.108, 25.581], [-16.392, 5.496, 25.587], [-13.942, 1.326, 25.58], [-11.483, 2.718, 25.574], [-9.029, 4.1, 25.57], [-11.484, 5.498, 25.575], [-9.026, 1.318, 25.572], [-6.573, 2.705, 25.569], [-4.117, 4.091, 25.565], [-6.573, 5.485, 25.57], [-4.116, 1.311, 25.567], [-1.656, 2.702, 25.568], [-1.658, 5.484, 25.57], [-0.832, 4.091, 26.997], [-0.835, 1.309, 26.999], [-18.027, 2.7, 27.021], [-15.578, 4.108, 27.029], [-18.028, 5.479, 27.008], [-15.572, 1.328, 27.025], [-13.117, 2.723, 27.001], [-10.661, 4.11, 27.002], [-13.115, 5.497, 27.006], [-10.658, 1.33, 27.004], [-8.204, 2.709, 26.995], [-5.75, 4.091, 26.997], [-8.202, 5.483, 27.005], [-5.751, 1.312, 27.0], [-3.29, 2.699, 26.989], [-3.296, 5.476, 26.996]]}, "structure_relaxed_in_r2scan": {"lattice_angstrom": [[0.0, 5.561, 0.0], [-19.652, 0.0, 0.0], [-2.495, 2.587, 44.59]], "species": ["B", "B", "B", "B", "B", "B", "B", "B", "B", "B", "B", "B", "B", "B", "B", "B", "B", "B", "B", "B", "B", "B", "B", "B", "B", "B", "B", "B", "B", "B", "B", "B", "Ru", "Ru", "Ru", "Ru", "Ru", "Ru", "Ru", "Ru", "Ru", "Ru", "Ru", "Ru", "Ru", "Ru", "Ru", "Ru", "As", "As", "Ga", "As", "Ga", "Ga", "As", "Ga", "Ga", "As", "P", "P", "P", "Ga", "Ga", "P", "P", "Ga", "Ga", "Ga", "Ga", "Ga", "Ga", "Ga", "Ga", "As", "As", "As", "As", "As", "Ga", "P", "Ga", "P", "Ga", "P", "Ga", "P", "Ga", "P", "As", "Ga", "As", "Ga", "As", "Ga", "As", "Ga", "As", "Ga", "Ga", "P", "Ga", "P", "Ga", "P", "Ga", "P", "Ga", "P", "As", "Ga", "As", "Ga", "As", "Ga", "As", "Ga", "As", "Ga", "Ga", "P", "Ga", "P", "Ga", "P", "Ga", "P", "Ga", "P", "As", "Ga", "As", "Ga", "As", "Ga", "As", "Ga", "As", "Ga", "Ga", "P", "Ga", "P", "Ga", "P", "Ga", "P", "Ga", "P", "As", "As", "As", "As", "As", "Ga", "Ga", "Ga", "Ga", "Ga", "Ga", "Ga", "Ga", "Ga", "P", "P", "P", "P", "Ga", "P", "As", "Ga", "Ga", "Ga", "As", "As", "Ga", "Ga", "As", "As", "P", "Ru", "Ru", "Ru", "Ru", "Ru", "Ru", "Ru", "Ru", "Ru", "Ru", "Ru", "Ru", "Ru", "Ru", "Ru", "Ru", "B", "B", "B", "B", "B", "B", "B", "B", "B", "B", "B", "B", "B", "B", "B", "B", "B", "B", "B", "B", "B", "B", "B", "B", "B", "B", "B", "B", "B", "B", "B", "B", "Ru", "Ru", "Ru", "Ru", "Ru", "Ru", "Ru", "Ru", "Ru", "Ru", "Ru", "Ru", "Ru", "Ru", "Ru", "Ru", "B", "B", "B", "B", "B", "B", "B", "B", "B", "B", "B", "B", "B", "B", "B", "B", "Ru", "Ru", "Ru", "Ru", "Ru", "Ru", "Ru", "Ru", "Ru", "Ru", "Ru", "Ru", "Ru", "Ru", "Ru", "Ru", "B", "B", "B", "B", "B", "B", "B", "B", "B", "B", "B", "B", "B", "B", "B", "B", "B", "B", "B", "B", "B", "B", "B", "B", "B", "B", "B", "B", "B", "B", "B", "B", "Ru", "Ru", "Ru", "Ru", "Ru", "Ru", "Ru", "Ru", "Ru", "Ru", "Ru", "Ru", "Ru", "Ru", "Ru", "Ru", "B", "B", "B", "B", "B", "B", "B", "B", "B", "B", "B", "B", "B", "B", "B", "B", "Ru", "Ru", "Ru", "Ru", "Ru", "Ru", "Ru", "Ru", "Ru", "Ru", "Ru", "Ru", "Ru", "Ru", "Ru", "Ru"], "cartesian_positions_angstrom": [[-16.368, 4.275, -16.183], [-1.626, 4.296, -16.228], [-18.822, 2.898, -16.215], [-11.426, 4.324, -16.227], [-6.528, 4.307, -16.217], [-9.002, 5.727, -16.211], [-18.827, 5.7, -16.224], [-8.993, 2.914, -16.206], [-1.652, 1.506, -16.243], [-16.375, 1.509, -16.169], [-11.451, 1.541, -16.206], [-13.917, 2.926, -16.165], [-6.543, 1.518, -16.219], [-4.085, 2.902, -16.209], [-4.097, 5.682, -16.217], [-13.917, 5.711, -16.136], [-8.162, 4.328, -15.453], [-18.001, 4.306, -15.433], [-0.81, 5.714, -15.457], [-13.056, 4.33, -15.414], [-0.809, 2.879, -15.452], [-15.536, 5.671, -15.381], [-3.23, 4.299, -15.43], [-5.711, 2.918, -15.432], [-8.146, 1.54, -15.404], [-5.709, 5.697, -15.423], [-10.612, 2.938, -15.424], [-10.611, 5.718, -15.425], [-15.543, 2.879, -15.362], [-18.012, 1.499, -15.407], [-13.081, 1.538, -15.372], [-3.282, 1.49, -15.432], [-1.567, 4.287, -14.084], [-16.418, 4.246, -14.029], [-1.688, 1.538, -14.104], [-6.486, 1.549, -14.074], [-6.592, 4.316, -14.07], [-4.073, 2.906, -14.068], [-18.852, 2.956, -14.061], [-11.443, 4.332, -14.086], [-18.904, 5.643, -14.078], [-4.092, 5.624, -14.061], [-13.86, 2.978, -14.026], [-8.99, 5.703, -14.039], [-8.982, 2.957, -14.036], [-11.422, 1.558, -14.042], [-16.42, 1.483, -13.995], [-13.889, 5.692, -13.902], [-15.733, 5.548, -12.176], [-8.145, 4.428, -12.103], [-9.926, 1.69, -12.046], [-19.649, 4.436, -12.046], [-17.39, 2.629, -11.982], [-12.998, 1.734, -12.004], [-12.681, 4.386, -12.032], [-5.843, 2.521, -11.91], [-2.156, 2.594, -11.916], [-4.068, 4.372, -11.863], [-1.98, 1.452, -9.828], [-5.952, 1.378, -9.807], [-9.891, 1.164, -9.781], [-7.872, 5.475, -9.852], [-19.627, 5.7, -9.897], [-17.683, 1.58, -9.824], [-13.652, 1.436, -9.723], [-3.95, 5.639, -9.776], [-11.928, 5.423, -9.743], [-15.699, 5.847, -9.752], [-9.81, 2.632, -7.883], [-5.886, 2.673, -7.834], [-1.953, 2.757, -7.855], [-17.719, 2.824, -7.834], [-13.747, 2.774, -7.797], [-15.72, 4.214, -7.922], [-7.854, 4.082, -7.867], [-0.016, 4.254, -7.897], [-3.943, 4.154, -7.851], [-11.75, 4.083, -7.78], [-15.735, 0.051, -5.911], [-17.688, 1.419, -5.905], [-11.782, 0.059, -5.886], [-13.768, 1.382, -5.883], [-7.86, 0.008, -5.915], [-9.811, 1.364, -5.884], [-3.923, 0.042, -5.895], [-5.897, 1.359, -5.871], [-0.007, 0.074, -5.895], [-1.967, 1.409, -5.89], [-15.722, 4.171, -3.931], [-17.687, 2.732, -3.931], [-11.791, 4.171, -3.931], [-13.756, 2.732, -3.931], [-7.861, 4.171, -3.931], [-9.826, 2.732, -3.931], [-3.93, 4.171, -3.931], [-5.896, 2.732, -3.931], [0.0, 4.171, -3.931], [-1.965, 2.732, -3.931], [-15.722, 0.049, -1.965], [-17.687, 1.39, -1.965], [-11.791, 0.049, -1.965], [-13.756, 1.39, -1.965], [-7.861, 0.049, -1.965], [-9.826, 1.39, -1.965], [-3.93, 0.049, -1.965], [-5.896, 1.39, -1.965], [0.0, 0.049, -1.965], [-1.965, 1.39, -1.965], [-15.722, 4.171, 0.0], [-17.687, 2.732, 0.0], [-11.791, 4.171, 0.0], [-13.756, 2.732, 0.0], [-7.861, 4.171, 0.0], [-9.826, 2.732, 0.0], [-3.93, 4.171, 0.0], [-5.896, 2.732, 0.0], [0.0, 4.171, 0.0], [-1.965, 2.732, 0.0], [-15.722, 0.049, 1.965], [-17.687, 1.39, 1.965], [-11.791, 0.049, 1.965], [-13.756, 1.39, 1.965], [-7.861, 0.049, 1.965], [-9.826, 1.39, 1.965], [-3.93, 0.049, 1.965], [-5.896, 1.39, 1.965], [0.0, 0.049, 1.965], [-1.965, 1.39, 1.965], [-15.722, 4.171, 3.931], [-17.687, 2.732, 3.931], [-11.791, 4.171, 3.931], [-13.756, 2.732, 3.931], [-7.861, 4.171, 3.931], [-9.826, 2.732, 3.931], [-3.93, 4.171, 3.931], [-5.896, 2.732, 3.931], [0.0, 4.171, 3.931], [-1.965, 2.732, 3.931], [-15.712, 0.053, 5.902], [-17.7, 1.37, 5.887], [-11.788, 0.019, 5.922], [-13.736, 1.374, 5.898], [-7.843, 0.07, 5.877], [-9.824, 1.38, 5.882], [-3.936, 0.064, 5.888], [-5.888, 1.411, 5.878], [-0.006, 0.028, 5.914], [-1.963, 1.391, 5.894], [-15.705, 4.059, 7.791], [-7.837, 4.211, 7.842], [-0.013, 4.154, 7.906], [-11.77, 4.134, 7.911], [-3.94, 4.219, 7.871], [-9.771, 2.771, 7.795], [-2.01, 2.774, 7.822], [-17.684, 2.713, 7.837], [-5.885, 2.751, 7.84], [-13.743, 2.674, 7.887], [-0.022, 5.766, 9.732], [-11.73, 5.716, 9.762], [-15.75, 5.314, 9.82], [-7.888, 5.638, 9.814], [-17.586, 1.276, 9.704], [-13.837, 1.205, 9.753], [-9.797, 1.533, 9.779], [-1.984, 1.53, 9.82], [-3.899, 5.614, 9.883], [-5.884, 1.395, 9.778], [-7.795, 4.262, 11.875], [-5.99, 2.44, 11.889], [-17.105, 1.578, 11.986], [-9.862, 2.616, 11.94], [-16.977, 4.214, 12.016], [-3.992, 4.308, 12.022], [-14.091, 1.545, 12.046], [-1.78, 2.508, 12.02], [-0.205, 5.365, 12.145], [-11.374, 5.398, 12.176], [-14.035, 4.13, 12.226], [-18.056, 5.491, 13.953], [-13.126, 5.506, 13.943], [-10.637, 1.311, 13.997], [-0.854, 1.256, 14.016], [-15.611, 4.13, 14.033], [-13.154, 2.763, 14.035], [-15.63, 1.341, 14.055], [-8.143, 5.439, 14.057], [-0.887, 4.108, 14.046], [-10.623, 4.08, 14.039], [-17.984, 2.77, 14.059], [-3.322, 2.747, 14.049], [-8.204, 2.747, 14.05], [-3.352, 5.463, 14.087], [-5.768, 1.356, 14.083], [-5.694, 4.119, 14.083], [-9.017, 1.302, 15.388], [-18.871, 1.356, 15.385], [-11.489, 2.698, 15.385], [-13.95, 1.341, 15.388], [-4.135, 1.331, 15.424], [-6.57, 5.513, 15.435], [-6.577, 2.713, 15.434], [-1.676, 2.691, 15.417], [-16.409, 5.517, 15.417], [-1.704, 5.493, 15.424], [-16.397, 2.729, 15.423], [-9.034, 4.114, 15.422], [-18.897, 4.114, 15.404], [-11.49, 5.494, 15.411], [-13.947, 4.127, 15.425], [-4.121, 4.117, 15.468], [-18.043, 5.513, 16.173], [-8.199, 5.505, 16.209], [-8.21, 2.707, 16.195], [-5.744, 1.324, 16.231], [-10.649, 1.326, 16.176], [-0.842, 1.319, 16.194], [-13.112, 5.516, 16.156], [-18.036, 2.732, 16.196], [-3.295, 5.522, 16.23], [-15.573, 1.335, 16.201], [-3.294, 2.706, 16.209], [-13.105, 2.723, 16.186], [-10.659, 4.092, 16.192], [-5.757, 4.108, 16.22], [-0.865, 4.095, 16.204], [-15.57, 4.123, 16.209], [-18.859, 4.12, 17.611], [-18.852, 1.336, 17.61], [-16.398, 2.725, 17.622], [-13.929, 4.119, 17.62], [-16.4, 5.508, 17.618], [-13.937, 1.333, 17.613], [-11.483, 2.713, 17.616], [-9.028, 4.106, 17.619], [-11.484, 5.498, 17.613], [-9.029, 1.327, 17.622], [-6.574, 2.713, 17.633], [-4.115, 4.11, 17.638], [-6.574, 5.498, 17.641], [-4.12, 1.333, 17.65], [-1.66, 2.712, 17.632], [-1.658, 5.498, 17.634], [-0.846, 4.105, 19.057], [-0.84, 1.327, 19.057], [-18.047, 2.726, 19.046], [-15.579, 4.116, 19.046], [-18.043, 5.505, 19.051], [-15.585, 1.334, 19.047], [-13.133, 2.724, 19.046], [-10.68, 4.111, 19.045], [-13.125, 5.504, 19.045], [-10.679, 1.323, 19.045], [-8.222, 2.717, 19.059], [-5.761, 4.105, 19.067], [-8.223, 5.499, 19.058], [-5.762, 1.326, 19.073], [-3.3, 2.72, 19.069], [-3.3, 5.5, 19.065], [-18.85, 4.112, 20.478], [-18.849, 1.331, 20.478], [-16.395, 2.724, 20.477], [-13.942, 4.115, 20.478], [-16.395, 5.504, 20.477], [-13.941, 1.333, 20.475], [-11.488, 2.72, 20.474], [-9.033, 4.109, 20.476], [-11.489, 5.501, 20.476], [-9.034, 1.328, 20.476], [-6.575, 2.717, 20.482], [-4.112, 4.108, 20.485], [-6.574, 5.497, 20.482], [-4.113, 1.327, 20.487], [-1.652, 2.716, 20.484], [-1.652, 5.499, 20.484], [-0.831, 4.107, 21.908], [-0.83, 1.327, 21.91], [-18.029, 2.72, 21.91], [-15.578, 4.114, 21.91], [-18.028, 5.5, 21.911], [-15.577, 1.333, 21.908], [-13.124, 2.724, 21.905], [-10.668, 4.111, 21.904], [-13.124, 5.505, 21.907], [-10.669, 1.331, 21.905], [-8.212, 2.718, 21.905], [-5.75, 4.107, 21.908], [-8.212, 5.499, 21.904], [-5.75, 1.326, 21.909], [-3.289, 2.716, 21.908], [-3.289, 5.497, 21.909], [-18.855, 4.109, 22.679], [-18.855, 1.328, 22.68], [-16.404, 2.723, 22.679], [-13.952, 4.115, 22.679], [-16.403, 5.504, 22.68], [-13.951, 1.335, 22.678], [-11.498, 2.722, 22.673], [-9.041, 4.11, 22.672], [-11.497, 5.502, 22.675], [-9.041, 1.328, 22.672], [-6.582, 2.716, 22.674], [-4.12, 4.106, 22.677], [-6.582, 5.497, 22.674], [-4.12, 1.326, 22.678], [-1.66, 2.717, 22.682], [-1.66, 5.497, 22.68], [-0.836, 4.107, 24.106], [-0.836, 1.326, 24.107], [-18.036, 2.717, 24.114], [-15.589, 4.113, 24.115], [-18.036, 5.499, 24.115], [-15.587, 1.335, 24.112], [-13.133, 2.726, 24.104], [-10.676, 4.113, 24.1], [-13.133, 5.506, 24.105], [-10.676, 1.333, 24.101], [-8.219, 2.718, 24.098], [-5.76, 4.106, 24.1], [-8.218, 5.5, 24.1], [-5.76, 1.324, 24.101], [-3.298, 2.716, 24.1], [-3.298, 5.495, 24.102], [-18.838, 4.1, 25.546], [-18.84, 1.325, 25.551], [-16.397, 2.724, 25.55], [-13.95, 4.12, 25.531], [-16.389, 5.506, 25.548], [-13.944, 1.337, 25.534], [-11.484, 2.727, 25.522], [-9.028, 4.11, 25.514], [-11.481, 5.508, 25.525], [-9.028, 1.327, 25.52], [-6.573, 2.712, 25.514], [-4.116, 4.102, 25.516], [-6.572, 5.497, 25.516], [-4.113, 1.322, 25.514], [-1.648, 2.716, 25.528], [-1.651, 5.495, 25.526], [-0.835, 4.105, 26.957], [-0.842, 1.322, 26.961], [-18.035, 2.71, 26.99], [-15.591, 4.116, 26.991], [-18.036, 5.488, 26.984], [-15.588, 1.34, 26.982], [-13.128, 2.736, 26.95], [-10.668, 4.119, 26.95], [-13.125, 5.509, 26.954], [-10.669, 1.34, 26.958], [-8.217, 2.72, 26.945], [-5.766, 4.101, 26.943], [-8.215, 5.495, 26.953], [-5.76, 1.322, 26.955], [-3.302, 2.71, 26.938], [-3.306, 5.488, 26.949]]}}], "notes_on_the_results": {"notes": ["the search could add or remove atoms at the chemical potentials given, as if from a reservoir, and the interface energy includes what that gained; had the two crystals been their only source, with pure elements left over or the alloy's proportions shifted, the same cells would give 1.47 J/m², or less if those elements reacted in turn"]}, "run_times": ["structure search with the learned potential PET-MAD, 2 runs (340 to 355 atoms): 1,326 to 1,735 s each on 16 vCPUs (Intel Xeon).", "r²SCAN relaxation in our DFT code, 2 runs (340 to 355 atoms): 556 to 1,996 s each on 60 vCPUs (AMD EPYC).", "r²SCAN single point in our DFT code (340 atoms): 1,485 s on 60 vCPUs (AMD EPYC).", "r²SCAN single point in our DFT code (355 atoms): 774 s on 60 vCPUs (AMD EPYC)."]}